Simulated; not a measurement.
{"formula": "ZrFeAl2", "space_group": "P2_1/m", "property": "relaxed structure and formation energy", "method": {"name": "r²SCAN", "program": "dft", "known_error": "On magnetic metals in our tests, it missed measured formation enthalpies by 0.08 eV per atom and volumes by 2% on average. Its competing phases and elements may have used any of our builds. Put on one zero, their energies agreed within 0.13 meV per atom in nine of ten, but about one magnetic run in fifty ended in another state."}, "notes": ["The hull is built from a list of measured and predicted phases of these elements, in the same method. Most of those were relaxed by a learned potential and then loosely by DFT, which in a few left the potential's cell as it was.", "In our tests the cohesive energies of 22 transition metals missed by 0.4 eV per atom on average, and a compound carries its elements' errors in proportion.", "The states at the Fermi level are averaged over about 0.1 eV.", "The formation energy is relative to ω-Zr (lower in r²SCAN than its usual form), ferromagnetic bcc Fe and fcc Al.", "Our list of phases has no other structure of this formula, so none was compared.", "r²SCAN puts the magnetic metals Cr, Fe and Co too low in energy beside many of their compounds, so one that has been made can seem unstable, most of all where that element is among its competing phases. In our tests, the formation energies of CoSb, Co₂P, Zr₂Co, HfCo₂, FeGe, FeSi and Cr₃Si lay about 0.1 to 0.2 eV per atom above measured ones, but those of Pt's alloys with Cr or Fe (CrPt₃, FePt, FePt₃ and Fe₃Pt) lay about as far below.", "r²SCAN can give a metal moments that are too large, or that the real one lacks, and can choose the wrong order."], "values": {"formation_energy_eV_per_atom": -0.379, "energy_above_hull_meV_per_atom": 86, "cohesive_energy_eV_per_atom": 4.76, "band_gap_eV": 0.0, "states_at_fermi_level_per_eV_per_atom": 0.33, "unenhanced_sommerfeld_coefficient_mJ_per_K2_per_mol_of_atoms": 0.79, "density_g_per_cm3": 5.14, "volume_Å3_per_atom": 16.24, "magnetic_order": "antiferromagnetic", "kind_of_order_is_decided_in_this_method": true, "net_moment_μB_per_formula_unit": 0.0, "dimensions_of_bonding": 3, "is_polar": false, "nearest_neighbours_Å": {"Fe–Al": 2.48, "Zr–Fe": 2.71}, "neighbours": {"Zr": "5 Fe (2 at 2.71 to 2.78 and 3 at 3.19 to 3.47 Å), 10 Al at 2.89 to 3.23 Å and 2 Zr at 3.53 Å", "Fe": "6 Al (2 at 2.48, 2 at 2.50 and 2 at 2.56 Å) and 3 Zr (1 at 2.71, 1 at 2.78 and 1 at 3.19 Å)", "Al": "3 Fe (1 at 2.48, 1 at 2.50 and 1 at 2.56 Å), 3 Al (1 at 2.57, 1 at 2.75 and 1 at 2.90 Å) and 5 Zr at 2.89 to 3.23 Å"}, "shortest_distances_of_other_pairs_Å": {"Fe–Fe": 3.75}, "lowest_mixture_of_other_formulas": [{"formula": "ZrAl2", "space_group": "P6_3/mmc", "share_of_atoms": 0.375, "formation_energy_eV_per_atom": -0.607, "structure_is_from": "the Materials Project"}, {"formula": "Zr2FeAl3", "space_group": "P6_3/mmc", "share_of_atoms": 0.375, "formation_energy_eV_per_atom": -0.508, "structure_is_from": "Alexandria"}, {"formula": "Fe3Al", "space_group": "R-3m", "share_of_atoms": 0.25, "formation_energy_eV_per_atom": -0.188, "structure_is_from": "our own calculations"}], "energy_above_that_mixture_meV_per_atom": 86}, "structure": {"cell": {"a": 4.155, "b": 6.445, "c": 5.201, "beta": 111.16}, "sites": [["Zr", "2e", 0.0623, 0.25, 0.1476], ["Fe", "2e", 0.8323, 0.25, 0.5884], ["Al", "4f", 0.3862, 0.051, 0.7247]], "relaxed_in": "r²SCAN", "before_relaxation": {"source": "a calculated one from the Alexandria database", "space_group": "P2_1/m", "cell": {"a": 4.104, "b": 6.554, "c": 5.142, "beta": 111.35}, "sites": [["Zr", "2e", 0.0581, 0.25, 0.1411], ["Fe", "2e", 0.8278, 0.25, 0.5933], ["Al", "4f", 0.3782, 0.0516, 0.7153]]}}, "notes_on_the_results": {"notes": ["DFT reaches this structure both by itself and after a learned potential has taken the relaxation's first steps. No distortion of lower symmetry was looked for, except any that an order of spins or orbitals brings, so the crystal may be unstable against one."]}, "run_times": {"relaxation_and_ground_state": ["The learned potential PET-OMat, first guess at the structure, which DFT may not use (8 atoms): 12 s on 4 vCPUs (AMD EPYC).", "r²SCAN single point, 3 runs (8 atoms): from 10 s (72 k-points, spin-polarised) to 12 s (360 k-points, light settings) on 4 vCPUs, summing to 34 s.", "r²SCAN single point, 27 runs (spin-polarised): from 8 s (8 atoms, 400 k-points, light settings) to 20 s (32 atoms, 84 k-points, light settings) on 16 vCPUs (AMD EPYC), summing to 5.7 min.", "r²SCAN relaxation, 4 runs (spin-polarised): from 12 s (8 atoms, 108 k-points, 5 steps) to 25 s (16 atoms, 144 k-points, 8 steps) on 16 vCPUs (AMD EPYC), summing to 84 s.", "r²SCAN single point with band energies (16 atoms, 350 k-points, bands at 248 k-points, spin-polarised): 34 s on 16 vCPUs (AMD EPYC).", "Together these used 2.1 vCPU-hours."]}}